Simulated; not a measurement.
{"subject": "Diffusion of one Cu adatom at an A step (with a square microfacet), with Zn in every second site of its edge, of Cu(111)", "series": ["Cu adatoms at an A step (with a square microfacet) of Cu(111), with a solute in its edge, in which the solute changes"], "substrate": "The cell has Cu₇₈Zn₂ and one adatom, in 10.07 × 10.38 Å at 90°, and is 23.7 Å high. It was cut from the fcc crystal (a = 3.561 Å in r²SCAN+rVV10), with close-packed rows along x, and its lowest 40 atoms are held. The slab is the vicinal (3 2 2) face, whose straight steps have no kinks and lie only four or five rows apart. The added element's arrangement is a chosen model, and wasn't compared with others, such as mixed, clustered or misfitted ones. The clean slab was relaxed in each semilocal method, also from one random shake, which found nothing lower by over 0.02 eV. No other reconstruction was tried, whatever the real face does.", "method": {"r²SCAN+rVV10": "Plane-wave PAW in the DFT code, with a cutoff of 450 eV (the middle of a smooth one), 3 × 3 k-points centred on Γ, Gaussian smearing of 0.15 eV extrapolated to zero, and a dipole correction. Sites and saddles were run without spin, unless a test of each found a lower magnetic state. Each site and saddle is converged to 0.03 eV/Å on DFT's own forces, and each saddle's DFT curvature along its path is negative or nearly zero, unless a doubt says otherwise. Forces had an SCF tolerance of 1e-6 eV an atom, which is looser than the default. Each energy had the default, and the program's search for lower electronic states.", "PBEsol": "Converged in the same way at its own lattice constant (+0.1%), with a cutoff of 420 eV. Its points began at r²SCAN+rVV10's, and it had no search of its own for other sites or paths.", "RPBE": "Converged in the same way at its own lattice constant (+3.2%), with a cutoff of 420 eV. Its points began at r²SCAN+rVV10's, and it had no search of its own for other sites or paths.", "search": "The learned potential PET-MAD-S v1.6.0, corrected to this case's 35 r²SCAN+rVV10 points, proposed the structures. From 25 unlike places it found 7 sites and traced 7 paths between sites, and 6 exchanges with one surface atom, of which DFT followed the lowest if it came within about 0.6 eV of the hops. Every energy here is DFT's, but which sites a saddle joins, and the stability of each point in other directions, rest on that corrected potential.", "left_out": "The energies have no zero-point or thermal part, and no spin–orbit coupling. The cell is neutral, and the surface has no defects but those named."}, "known_errors": ["Against 5 measured barriers along steps, r²SCAN+rVV10's median error is 35% (0.27 eV), and against 10 measured Ehrlich–Schwoebel barriers it is 0.15 eV (120% of their mean size), with 0.68 eV the worst. PBEsol's are 39% and 136%, and RPBE's 30% and 98%. Always guessing the median measured value would err by 18% and 0.05 eV (44%), so both miss our marks. It was noticed afterwards that one measured descent probably counts from a trap at the step's brink. Counted so, r²SCAN+rVV10's median error falls to 0.10 eV (85%), which still misses. Real steps have kinks, at which descent can be easier. On flat faces, mostly of metals, r²SCAN+rVV10's barriers have a median error of 26% against 87 measurements, which misses our mark of 20%.", "Against 26 measured adsorption energies of metal atoms, nearly all on metals, r²SCAN+rVV10's median error is 26% (0.53 eV; always guessing the measured median gives 15%), and it binds too strongly in 21. That misses our mark of 10%.", "A harder search from other starts, begun on another potential, was made for 7 random cases of this sort (1 slower one had not ended, and may do worse). It changed none of 27 barriers by over 0.03 eV, and 1 more had a value in only one of the searches. Rearranged structures are only met by chance, and it met one over 0.1 eV below the usual search's lowest in none of those cases.", "In 4 random cases at steps, one more layer with a finer k-mesh and more vacuum changed barriers by a mean of 0.02 eV (4% of their mean size) and at most 0.05 eV, and adsorption energies by a mean of 0.01 eV (1% or less of their mean size) and at most 0.01 eV. It changed one case's Ehrlich–Schwoebel barriers by more, from +0.09 to -0.06 eV by a hop, and from -0.07 to -0.16 by exchange. Wider terraces weren't tried. "], "meanings": "An adsorption energy is from the clean slab and the free atom, and is negative where the atom binds. The terrace's hop runs along the step, between the first and second rows behind the edge's own. A barrier for descending counts from the lowest site at the brink, or from the terrace's if the brink has none. An Ehrlich–Schwoebel barrier is the descent's saddle less that of the terrace's hop. In an exchange the adatom takes the place of an atom of the edge, and pushes it out to the step's foot. Exchange on the terrace and along the foot isn't covered, though on some (100) faces it is the terrace's easier move.", "energies_eV": {"barrier for hopping on the terrace": {"r²SCAN+rVV10": 0.063, "PBEsol": 0.06, "RPBE": 0.052}, "barrier for hopping along the step's foot": {"r²SCAN+rVV10": 0.355, "PBEsol": 0.363, "RPBE": 0.294}, "barrier for descending by a hop": {"r²SCAN+rVV10": 0.616, "PBEsol": 0.611, "RPBE": 0.445}, "Ehrlich–Schwoebel barrier, by a hop": {"r²SCAN+rVV10": 0.546, "PBEsol": 0.524, "RPBE": 0.359}, "barrier for descending by exchange": {"r²SCAN+rVV10": 0.288, "PBEsol": 0.291, "RPBE": 0.253}, "Ehrlich–Schwoebel barrier, by exchange": {"r²SCAN+rVV10": 0.218, "PBEsol": 0.203, "RPBE": 0.167}, "energy at the step's foot, from the terrace": {"r²SCAN+rVV10": -0.671, "PBEsol": -0.668, "RPBE": -0.504}, "adsorption energy at the step's foot": {"r²SCAN+rVV10": -3.838, "PBEsol": -3.766, "RPBE": -2.816}}, "agreement_between_methods": ["The barrier for hopping along the step's foot spans 0.069 eV among these 3 methods, or 20% of their mean size.", "The adsorption energy at the step's foot spans 1.022 eV among these 3 methods, or 29% of their mean size.", "Of descent by a hop and descent by exchange, descent by exchange is lower in r²SCAN+rVV10, PBEsol and RPBE.", "They agree on the sign of each energy that more than one of them gives."], "rates_per_second": {"about": "At 25, 100, 250 and 400 °C, for crossing one copy of that saddle from the site that its barrier counts from, by transition-state theory with no tunnelling or recrossing. Every method takes r²SCAN+rVV10's prefactors, which treat the adatom alone, on a held slab, as a quantum harmonic oscillator. The prefactors haven't been checked against measurements, and an error of 0.1 eV in a barrier changes a rate 49-fold at 25 °C and 5.6-fold at 400 °C.", "hopping on the terrace": {"prefactor": "2.0e12, 2.0e12, 2.0e12, 2.0e12 (from vibrations of 2.5, 2.8 and 5.8 THz at the site, and 3.6 and 5.8 THz across the saddle)", "note": "The barrier is under 3 kT from 25 °C in r²SCAN+rVV10, PBEsol and RPBE. The motion is then no longer by separate hops, and the rate is only a scale.", "r²SCAN+rVV10": "1.7e11, 2.8e11, 4.9e11, 6.7e11", "PBEsol": "1.9e11, 3.1e11, 5.2e11, 7.0e11", "RPBE": "2.6e11, 3.9e11, 6.2e11, 8.1e11", "fastest_over_slowest": "1.5, 1.4, 1.3, 1.2"}, "hopping along the step's foot": {"prefactor": "4.0e12, 4.0e12, 3.9e12, 3.9e12 (from vibrations of 3.5, 4.2 and 5.2 THz at the site, and 3.4 and 5.6 THz across the saddle)", "r²SCAN+rVV10": "4.0e6, 6.3e7, 1.5e9, 8.6e9", "PBEsol": "2.9e6, 5.0e7, 1.3e9, 7.5e9", "RPBE": "4.3e7, 4.2e8, 5.8e9, 2.5e10", "fastest_over_slowest": "15, 8.5, 4.6, 3.3"}, "descending by a hop": {"prefactor": "2.3e12, 2.3e12, 2.3e12, 2.3e12 (from vibrations of 2.6, 2.8 and 5.8 THz at the site, and 3.4 and 5.5 THz across the saddle)", "r²SCAN+rVV10": "9.0e1, 1.1e4, 2.7e6, 5.6e7", "PBEsol": "1.1e2, 1.3e4, 3.0e6, 6.1e7", "RPBE": "7.0e4, 2.3e6, 1.2e8, 1.1e9", "fastest_over_slowest": "7.8e2, 2.0e2, 44, 19"}, "descending by exchange": {"prefactor": "2.0e12, 2.0e12, 2.0e12, 2.0e12 (assumed to be that for hopping on the terrace, so these rates may be tenfold off or more)", "r²SCAN+rVV10": "2.7e7, 2.5e8, 3.3e9, 1.4e10", "PBEsol": "2.4e7, 2.3e8, 3.1e9, 1.3e10", "RPBE": "1.0e8, 7.6e8, 7.2e9, 2.5e10", "fastest_over_slowest": "4.4, 3.3, 2.3, 1.9"}}, "sites_and_saddles_in_r²SCAN+rVV10": {"terrace site": {"nearest_neighbours_A": "2 Cu at 2.34, 1 Cu at 2.36", "distance_beyond_the_edge's_row_A": -3.63, "height_over_the_edge's_row_A": 1.88, "most_displaced_atom_of_the_slab": "Cu, by 0.04 Å", "adatom's_Bader_charge_e": 0.05, "adatom's_Hirshfeld_moment_muB": 0.0, "change_in_the_work_function_eV": -0.33, "atoms_around_the_adatom_A": "Cu 0.00 0.00 0.00; Cu 1.29 0.29 -1.93; Cu -1.29 0.29 -1.93; Cu 0.00 -1.86 -1.47; Cu 0.00 2.38 -2.28; Cu 2.51 -1.82 -1.45; Cu -2.51 -1.82 -1.45; Cu 0.00 0.58 -4.06; Cu 1.26 -1.57 -3.62; Cu -1.26 -1.57 -3.63; Cu 2.52 2.40 -2.32; Cu -2.53 2.40 -2.32"}, "saddle on the terrace": {"energy_over_the_terrace_site_eV": 0.063, "nearest_neighbours_A": "1 Cu at 2.29, 1 Cu at 2.30, 1 Cu at 2.66", "distance_beyond_the_edge's_row_A": -3.18, "height_over_the_edge's_row_A": 1.87, "most_displaced_atom_of_the_slab": "Cu, by 0.12 Å", "adatom's_Bader_charge_e": 0.04, "adatom's_Hirshfeld_moment_muB": 0.0, "change_in_the_work_function_eV": -0.34, "adatom's_rough_share_of_the_motion_along_the_path": 0.97, "atoms_around_the_adatom_A": "Cu 0.00 0.00 0.00; Cu -0.62 0.76 -2.07; Cu 0.73 -1.47 -1.60; Cu -1.78 -1.34 -1.46; Cu 1.89 0.70 -1.91; Zn -0.57 -3.53 -1.11; Cu -3.11 0.73 -1.98; Cu 0.68 2.84 -2.39; Cu 3.21 -1.40 -1.55; Cu -0.57 -1.13 -3.72; Cu -1.86 2.85 -2.41"}, "site at the brink": {"energy_over_the_terrace_site_eV": -0.007, "nearest_neighbours_A": "1 Cu at 2.34, 2 Cu at 2.35", "distance_beyond_the_edge's_row_A": -1.31, "height_over_the_edge's_row_A": 1.87, "most_displaced_atom_of_the_slab": "Cu, by 0.07 Å", "adatom's_Bader_charge_e": 0.02, "adatom's_Hirshfeld_moment_muB": 0.0, "change_in_the_work_function_eV": -0.33, "atoms_around_the_adatom_A": "Cu 0.00 0.00 0.00; Cu 0.00 -1.72 -1.58; Cu 1.28 0.46 -1.92; Cu -1.28 0.46 -1.92; Zn 2.50 -1.66 -1.46; Zn -2.51 -1.66 -1.46; Cu 0.00 2.55 -2.33; Cu 0.00 0.70 -4.06; Cu 1.26 -1.45 -3.65; Cu -1.26 -1.45 -3.65"}, "saddle of the descent by a hop": {"energy_over_the_terrace_site_eV": 0.609, "nearest_neighbours_A": "1 Cu at 2.29, 1 Zn at 2.33", "distance_beyond_the_edge's_row_A": 1.09, "height_over_the_edge's_row_A": 1.66, "most_displaced_atom_of_the_slab": "Zn, by 0.06 Å", "adatom's_Bader_charge_e": -0.03, "adatom's_Hirshfeld_moment_muB": 0.0, "change_in_the_work_function_eV": -0.27, "adatom's_rough_share_of_the_motion_along_the_path": 0.98, "atoms_around_the_adatom_A": "Cu 0.00 0.00 0.00; Cu -1.14 0.74 -1.84; Zn 1.42 0.68 -1.72; Cu 0.14 2.85 -2.19; Cu -1.11 -1.20 -3.42; Cu 1.40 -1.21 -3.43; Cu 0.15 0.95 -3.93; Zn -3.62 0.71 -1.75"}, "saddle of the descent by exchange": {"energy_over_the_terrace_site_eV": 0.281, "nearest_neighbours_A": "1 Zn at 2.30, 1 Cu at 2.35, 1 Cu at 2.39, 1 Cu at 2.65", "distance_beyond_the_edge's_row_A": -0.69, "height_over_the_edge's_row_A": 1.36, "most_displaced_atom_of_the_slab": "Zn, by 1.14 Å, with its neighbours 1 Cu at 2.27, 1 Cu at 2.30, 1 Cu at 2.46 Å", "adatom's_Bader_charge_e": -0.05, "adatom's_Hirshfeld_moment_muB": 0.0, "change_in_the_work_function_eV": -0.14, "adatom's_rough_share_of_the_motion_along_the_path": 0.31, "atoms_around_the_adatom_A": "Cu 0.00 0.00 0.00; Zn -0.43 -2.04 -0.97; Cu 1.19 1.24 -1.59; Cu -1.34 1.22 -1.56; Cu 2.23 -0.90 -1.11; Cu -2.57 -0.84 -1.09; Cu 1.16 -0.74 -3.27; Cu -1.32 -0.74 -3.24; Cu -0.07 3.29 -1.98; Cu -0.08 1.42 -3.70; Cu 3.67 1.16 -1.54"}, "site at the step's foot": {"energy_over_the_terrace_site_eV": -0.671, "nearest_neighbours_A": "1 Cu at 2.38, 1 Cu at 2.39, 2 Cu at 2.46, 1 Zn at 2.48", "distance_beyond_the_edge's_row_A": 2.18, "height_over_the_edge's_row_A": -0.06, "most_displaced_atom_of_the_slab": "Zn, by 0.08 Å", "adatom's_Bader_charge_e": -0.01, "adatom's_Hirshfeld_moment_muB": 0.0, "change_in_the_work_function_eV": -0.06, "atoms_around_the_adatom_A": "Cu 0.00 0.00 0.00; Cu -1.28 0.20 -1.99; Cu 1.32 0.20 -1.98; Cu -1.23 2.10 -0.33; Cu 0.02 -1.92 -1.54; Zn 1.30 2.10 -0.22; Cu 0.03 2.37 -2.45; Cu -2.49 -1.92 -1.54; Cu 2.54 -1.92 -1.54; Cu 0.03 0.55 -4.15"}, "saddle along the step's foot": {"energy_over_the_terrace_site_eV": -0.315, "nearest_neighbours_A": "1 Cu at 2.28, 2 Cu at 2.48, 1 Zn at 2.52", "distance_beyond_the_edge's_row_A": 2.65, "height_over_the_edge's_row_A": -0.08, "most_displaced_atom_of_the_slab": "Cu, by 0.15 Å", "adatom's_Bader_charge_e": 0.02, "adatom's_Hirshfeld_moment_muB": 0.0, "change_in_the_work_function_eV": -0.12, "adatom's_rough_share_of_the_motion_along_the_path": 0.89, "atoms_around_the_adatom_A": "Cu 0.00 0.00 0.00; Cu 0.00 0.70 -2.16; Cu -1.25 -1.44 -1.59; Cu 1.25 -1.44 -1.59; Zn 0.00 2.50 -0.32; Cu -2.51 0.67 -2.00; Cu 2.52 0.67 -2.00; Cu -2.51 2.59 -0.43; Cu 2.51 2.59 -0.43; Cu 0.00 -3.57 -1.20; Cu 0.00 -1.13 -3.80; Cu -1.26 2.84 -2.52; Cu 1.26 2.84 -2.52"}}, "clean_surface": {"work_function_eV": {"r²SCAN+rVV10": 4.74, "PBEsol": 4.73, "RPBE": 4.41}}, "free_atom": {"moment_muB": {"r²SCAN+rVV10": 1.0, "PBEsol": 1.0, "RPBE": 1.0}}, "run_times": ["r²SCAN+rVV10 relaxation of a bulk metal in the DFT code (1 atoms): 8 s on 8 vCPUs (AMD EPYC).", "r²SCAN+rVV10 relaxation of a clean slab (80 atoms): 414 s on 16 vCPUs (AMD EPYC).", "search for sites and paths on the learned potential PET-MAD-S v1.6.0 (81 atoms): 571 s on 8 vCPUs (Intel Xeon).", "r²SCAN+rVV10 single points that steer the search in the DFT code, 5 runs (81 atoms): 204 to 253 s each on 16 vCPUs (AMD EPYC, Intel Xeon).", "search for sites and paths on the learned potential PET-MAD-S v1.6.0, corrected to the DFT points so far, 3 runs (81 atoms): 400 to 854 s each on 8 vCPUs (AMD EPYC).", "r²SCAN+rVV10 points that settle a minimum, and its search for lower states, in the DFT code, 3 runs (81 atoms): 484 to 661 s each on 16 vCPUs (AMD EPYC).", "r²SCAN+rVV10 points that settle a saddle, and its search for lower states, in the DFT code, 6 runs (81 atoms): 462 to 1,071 s each on 16 vCPUs (AMD EPYC, Intel Xeon).", "r²SCAN+rVV10 single point of a clean slab, with the search for lower states, in the DFT code (80 atoms): 563 s on 16 vCPUs (AMD EPYC).", "r²SCAN+rVV10 states of a free atom in the DFT code (1 atoms): 31 s on 8 vCPUs (AMD EPYC).", "r²SCAN+rVV10 single points for the adatom's vibrations in the DFT code, 6 runs (81 atoms): 225 to 591 s each on 16 vCPUs (AMD EPYC, Intel Xeon).", "PBEsol relaxation of a bulk metal in the DFT code (1 atoms): 7 s on 8 vCPUs (AMD EPYC).", "PBEsol relaxation of a clean slab, 2 runs (80 atoms): 35 to 718 s each on 16 vCPUs (AMD EPYC, Intel Xeon).", "PBEsol single point of a clean slab, with the search for lower states, in the DFT code (80 atoms): 231 s on 16 vCPUs (AMD EPYC).", "PBEsol states of a free atom in the DFT code (1 atoms): 11 s on 8 vCPUs (AMD EPYC).", "PBEsol points that settle a minimum, and its search for lower states, in the DFT code, 3 runs (81 atoms): 216 to 320 s each on 16 vCPUs (AMD EPYC).", "PBEsol points that settle a saddle, and its search for lower states, in the DFT code, 6 runs (81 atoms): 226 to 514 s each on 16 vCPUs (AMD EPYC, Intel Xeon).", "RPBE relaxation of a bulk metal in the DFT code (1 atoms): 6 s on 8 vCPUs (AMD EPYC).", "RPBE relaxation of a clean slab, 2 runs (80 atoms): 54 to 359 s each on 16 vCPUs (AMD EPYC, Intel Xeon).", "RPBE single point of a clean slab, with the search for lower states, in the DFT code (80 atoms): 591 s on 16 vCPUs (Intel Xeon).", "RPBE states of a free atom in the DFT code (1 atoms): 11 s on 8 vCPUs (AMD EPYC).", "RPBE points that settle a minimum, and its search for lower states, in the DFT code, 3 runs (81 atoms): 227 to 483 s each on 16 vCPUs (AMD EPYC, Intel Xeon).", "RPBE points that settle a saddle, and its search for lower states, in the DFT code, 6 runs (81 atoms): 261 to 663 s each on 16 vCPUs (AMD EPYC, Intel Xeon)."]}